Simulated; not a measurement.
{"formula": "Li3LaAs2", "space_group": "P-3m1", "property": "elastic stiffness", "method": {"name": "r²SCAN, from the stresses under strains of about 1% with the atoms relaxed, at 0 K", "program": "dft", "known_error": "In our tests of r²SCAN on semiconductors and insulators without moments, the bulk modulus was typically 6% from the measured one (167 crystals), and the shear modulus 4%, mostly too high (57)."}, "notes": ["The constants are the independent ones, in Voigt's notation, with x along a and y in the plane of a and b.", "The first three moduli are a polycrystal's, as Hill's means of Reuss's and Voigt's bounds, and they give the sound speeds and the Debye temperature. The hydrostatic bulk modulus is a single crystal's, in the limit of zero pressure. The minimum conductivity is Cahill's estimate of what vibrations alone would carry in the same solid fully disordered, at high temperature, and isn't the crystal's.", "An elastically stable crystal can still have unstable vibrations."], "structure": {"cell": {"a": 4.348, "c": 7.061}, "sites": [["Li", "1a", 0, 0, 0], ["Li", "2d", "1/3", "2/3", 0.1385], ["La", "1b", 0, 0, 0.5], ["As", "2d", "1/3", "2/3", 0.7608]], "relaxed_in": "r²SCAN", "starting_structure": "a calculated one from the Materials Project"}, "values": {"bulk_modulus_GPa": 53.8, "shear_modulus_GPa": 42.3, "young_modulus_GPa": 100, "poisson_ratio": 0.19, "elastically_stable": true, "elastic_constants_GPa": {"C11": 117, "C12": 21.7, "C13": 21.9, "C33": 119, "C44": 42.8, "C14": -19.3}, "density_g_per_cm3": 4.45, "hydrostatic_bulk_modulus_GPa": 53.8, "bulk_modulus_bounds_GPa": [53.8, 53.8], "shear_modulus_bounds_GPa": [38.7, 45.8], "universal_anisotropy_index": 0.93, "bulk_over_shear_modulus": 1.27, "young_moduli_along_x_y_z_GPa": [97.6, 97.6, 112], "linear_compressibilities_along_x_y_z_per_TPa": [6.25, 6.25, 6.1], "longitudinal_sound_speed_km_per_s": 4.98, "transverse_sound_speed_km_per_s": 3.08, "mean_sound_speed_km_per_s": 3.4, "debye_temperature_K": 377, "minimum_lattice_thermal_conductivity_W_per_m_K": 0.86}, "ground_state": {"method": "r²SCAN", "program": "dft", "energy_above_hull_meV_per_atom": 0, "magnetic_order": "none"}, "notes_on_the_results": {"notes": ["The remaining notes are on the crystal's structure and ground state.", "At its size, the gap in r²SCAN is typically 20 to 40% too narrow, by our tests, and can be under half the real one."]}, "run_times": {"this_property": ["r²SCAN relaxation in a fixed cell for the elastic constants, 4 runs (6 atoms, 450 k-points): from 10 s to 13 s (both of those: 4 steps) on 16 vCPUs (AMD EPYC), summing to 45 s."]}}